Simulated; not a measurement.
{"formula": "Ba5Bi2Sb", "space_group": "Pbam", "property": "plasma frequency and Fermi velocity", "method": {"name": "r²SCAN+rVV10", "program": "The DFT code and BoltzTraP2 26.3.1", "known_error": "In our tests on 28 metals, its plasma frequencies missed the measured ones by 13% in the median and were mostly too high, most of all in the magnets Fe and FeSn, at 1.7 and 2.6 times the measured."}, "notes": ["BoltzTraP2 interpolated the bands from 940 irreducible k-points. The sums over the Fermi surface are at 300 K, without spin–orbit coupling. The plasma frequency is Drude's, unscreened. All electrons are taken to have one mean free path λ, which isn't calculated. Correlations that make electrons heavier are left out.", "These are the figures of the magnetic order that is given, and can change much with that order."], "caution": "Some of these results are doubtful; see the notes after them.", "structure": {"cell": {"a": 9.318, "b": 14.263, "c": 5.289}, "sites": [["Ba", "2a", 0, 0, 0], ["Ba", "4g", 0.1569, 0.2868, 0], ["Ba", "4h", 0.1981, 0.5804, 0.5], ["Bi", "4h", 0.0726, 0.8299, 0.5], ["Sb", "2c", 0, 0.5, 0]], "relaxed_in": "r²SCAN+rVV10", "starting_structure": "a calculated one from the Alexandria database"}, "values": {"plasma_frequency_eV": 0.74, "rms_fermi_velocity_1e5_m_per_s": 3.23, "resistivity_times_mean_free_path_1e-16_ohm_m2": 304, "lowest_plasma_frequency_eV": 0.45, "highest_plasma_frequency_eV": 0.95, "resistivity_times_mean_free_path_along_best_axis_1e-16_ohm_m2": 210, "resistivity_times_mean_free_path_along_worst_axis_1e-16_ohm_m2": 662, "spin_polarisation_of_current_percent": 32}, "ground_state": {"method": "r²SCAN+rVV10", "program": "dft", "energy_above_hull_meV_per_atom": 31, "magnetic_order": "ferromagnetic", "kind_of_order_is_decided_in_this_method": false}, "notes_on_the_results": {"notes": ["The plasma frequency is 0.95 eV along a, 0.75 along c and 0.45 along b, with a root mean square of 0.74.", "The resistivity times λ is 210 × 10⁻¹⁶ Ω m² along a, 279 along c and 662 along b, with a harmonic mean of 304.", "The mean plasma frequency is 0.60 eV for the majority spin and 0.43 eV for the minority spin, which add in squares. In these sums the two spins have 0.05 and 0.03 states per eV and atom, with root-mean-square velocities of 3.36 and 3.03 × 10⁵ m/s. With one relaxation time, the current's spin polarisation is 32%, in favour of the majority spin.", "In this method it has few carriers, whose number rests on a slight overlap of the bands, so these figures are only rough.", "The remaining notes are on the crystal's structure and ground state.", "Another structure of this formula, one built by analogy with a form of Ba₅Bi₂As, in space group Pnma, lies 24 meV per atom below the crystal.", "The magnetic order is undecided, since a rougher run with opposed spins, which are slight within the atomic spheres, ended near or below parallel spins and wasn't followed up. DFT often gives a metal weak moments that the real one lacks, so this one's may not be real."]}, "run_times": {"this_property": ["r²SCAN+rVV10 single point with band energies, 10 runs (16 atoms, 144 k-points, spin-polarised): from 41 s (bands at 30 k-points) to 2.6 min (bands at 320 k-points) on 16 vCPUs (AMD EPYC), summing to 19 min.", "BoltzTraP2, band interpolation and Boltzmann transport, 5 runs (16 atoms, 10 bands): from 2 s (30 irreducible k-points) to 8 s (940 irreducible k-points) on 4 vCPUs (AMD EPYC), summing to 19 s.", "Together these used 5.0 vCPU-hours."]}}